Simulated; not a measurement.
{"material": "amorphous Si₇₃C₂₇ at 2.516 g/cm³", "family": "covalent amorphous films", "design": {"base": "Si", "second": "C", "second_percent": 27, "third": null, "third_percent": 0, "fourth": null, "fourth_percent": 0, "packing": 103}, "nominal_atomic_percent": {"C": 27.0, "Si": 73.0}, "method": "One cell of this glass, which learned potentials quenched from the melt and DFT then relaxed. One cell's values scatter about the glass's. Springs hindered gas molecules from forming while it was hot, and where there is Si they also hinder any O from bonding to C or H. The density is an input. So fast a quench leaves far more dangling bonds than a real film has, and the composition may really crystallise or unmix. VASP then calculated the cells in r²SCAN+rVV10 at one k-point, without spin. A cell counts as relaxed if no force is over 0.15 eV/Å. A learned potential proposes how the ions follow a strain or a field, and directions in which it slides are pinned. That can leave one cell's modulus a fifth too high. The moduli are Voigt's averages, an upper bound. Neighbours are counted within 0.4 Å of the sum of their covalent radii but not across four-membered rings, and their means are over the atoms other than hydrogen. The mean bond length averages each kind of bond's median, and leaves out bonds to hydrogen. The formation energy is from the elements' crystals and molecules, whose runs had their own cutoff and k-meshes, with no correction. The electrons' responses are plain r²SCAN's. The spectrum is of independent electrons on a finer mesh, with the empty bands raised by HSE06's shift. The index is at 633 nm, from ε∞ in a finite field, with that spectrum's dispersion. A defect's absorption can pull a cell's index below √ε∞.", "check_against_measurements": {"summary": "Against measurements on deposited films, at their measured densities, this method's mean error, and its root-mean-square error in a change, were: Young's modulus 15% high and 31% (9 cases, and 4 with no value); index 31% high and 76% (10 cases, and 7 with no value); dielectric constant κ 4% low and 23% (13 cases, and 1 with no value). Over amorphous materials of all sorts, they were 1% high and 2% for 50 bond lengths, and 1% high and 13% for 53 coordination numbers. The index did no better than predicting no change. No formation energy or thermal conductivity was compared.", "properties": {"Young's modulus": {"bar": "missed, with an error in a change of 31%, against a bar of 22% and 143% for predicting no change", "least_change_taken_as_resolved": "37%"}, "dielectric constant κ": {"bar": "missed, with an error in a change of 23%, against a bar of 15% and 40% for predicting no change", "least_change_taken_as_resolved": "27%"}, "mean bond length": {"bar": "missed, with an error in a change of 2.7% among films, against a bar of 2% and 22% for predicting no change", "least_change_taken_as_resolved": "4%"}, "mean coordination number": {"bar": "missed, with an error in a change of 13% (15% among films), against a bar of 10% and 69% for predicting no change", "least_change_taken_as_resolved": "17%"}}, "failed": {"refractive index": "an error in a change of 76%, against a bar of 3.5% and 18% for predicting no change"}}, "atoms_in_the_cell": {"C": 27, "Si": 73}, "density_g_per_cm3": 2.516, "youngs_modulus_gpa": 157.573, "mean_coordination": 3.96, "mean_bond_length_angstrom": 2.135, "formation_energy_ev_per_atom": 0.259, "pressure_gpa": -4.249, "bulk_modulus_gpa": 90.279, "shear_modulus_gpa": 65.161, "failures": [], "structure_from_the_learned_potential": {"cubic_cell_side_angstrom": 11.615, "positions_angstrom": {"C": [[7.201, 1.659, 7.323], [6.405, 1.144, 11.499], [4.564, 10.35, 6.138], [5.283, 2.908, 9.505], [5.219, 8.453, 8.593], [2.746, 3.779, 10.131], [5.074, 5.874, 10.334], [4.442, 0.919, 2.191], [7.703, 4.113, 11.216], [2.77, 0.454, 4.997], [5.111, 11.599, 8.801], [0.435, 1.998, 10.981], [0.176, 3.784, 8.415], [4.341, 2.056, 6.55], [6.196, 0.439, 4.58], [0.836, 10.875, 0.087], [1.601, 1.389, 2.144], [8.163, 11.314, 9.57], [2.509, 10.003, 2.764], [8.839, 1.016, 4.813], [1.979, 1.16, 8.256], [2.681, 9.834, 9.51], [3.301, 0.884, 11.01], [5.355, 10.168, 11.418], [7.326, 10.26, 6.89], [1.118, 4.368, 1.117], [1.479, 3.212, 5.707]], "Si": [[4.521, 3.729, 5.601], [10.975, 9.981, 4.676], [3.657, 5.27, 7.235], [6.039, 9.624, 1.575], [2.216, 3.238, 2.222], [0.103, 7.86, 0.825], [5.43, 1.72, 8.04], [7.705, 4.986, 2.99], [1.744, 5.039, 11.051], [4.318, 4.502, 9.286], [1.591, 9.042, 4.294], [2.708, 10.365, 5.887], [8.319, 1.524, 8.879], [2.27, 9.11, 7.788], [9.06, 8.642, 4.161], [11.224, 3.16, 0.735], [4.037, 7.65, 7.193], [7.611, 5.298, 8.042], [10.519, 2.266, 7.965], [8.516, 6.884, 6.63], [9.198, 7.985, 8.701], [7.349, 1.737, 3.827], [9.47, 8.88, 0.37], [11.32, 5.146, 9.714], [2.524, 4.15, 4.422], [1.068, 6.003, 2.069], [1.163, 9.745, 1.5], [6.658, 3.78, 4.663], [7.335, 8.75, 5.736], [4.603, 0.499, 5.469], [8.065, 7.271, 10.795], [11.549, 3.224, 4.583], [11.393, 7.565, 9.355], [1.08, 6.585, 5.592], [1.681, 0.919, 0.319], [6.452, 5.508, 11.572], [0.244, 0.352, 8.288], [1.186, 9.356, 10.601], [6.889, 2.626, 10.414], [4.968, 8.757, 5.205], [11.275, 0.287, 10.604], [3.225, 0.052, 9.317], [4.229, 8.963, 10.23], [5.479, 5.113, 2.033], [1.288, 4.571, 7.003], [8.873, 5.138, 10.082], [5.942, 0.03, 2.811], [2.463, 1.751, 6.409], [3.534, 6.669, 1.973], [1.382, 2.697, 9.417], [4.09, 8.81, 2.895], [8.69, 10.181, 8.159], [8.69, 3.492, 1.102], [3.619, 6.799, 11.182], [9.715, 2.446, 5.764], [7.467, 0.297, 5.967], [10.816, 10.297, 7.02], [0.256, 8.166, 7.207], [9.843, 0.057, 3.474], [7.812, 1.106, 1.151], [6.169, 6.95, 9.209], [4.734, 0.319, 0.419], [11.425, 1.754, 2.67], [4.437, 2.893, 1.636], [9.177, 6.339, 4.304], [8.446, 9.764, 2.263], [5.579, 10.146, 7.668], [7.729, 3.362, 6.647], [11.371, 5.554, 4.006], [6.378, 11.325, 10.242], [9.156, 11.166, 11.169], [3.98, 2.623, 10.903], [2.783, 0.307, 3.108]]}}, "structure_relaxed_by_dft": {"cubic_cell_side_angstrom": 11.615, "positions_angstrom": {"C": [[7.191, 1.659, 7.311], [6.389, 1.112, 11.463], [4.572, 10.351, 6.111], [5.273, 2.908, 9.487], [5.222, 8.441, 8.579], [2.75, 3.771, 10.14], [5.052, 5.866, 10.337], [4.457, 0.905, 2.169], [7.702, 4.079, 11.259], [2.743, 0.443, 4.991], [5.102, 11.598, 8.785], [0.431, 1.99, 10.991], [0.159, 3.793, 8.441], [4.33, 2.054, 6.54], [6.178, 0.507, 4.549], [0.832, 10.843, 0.103], [1.623, 1.367, 2.148], [8.166, 11.305, 9.535], [2.569, 9.98, 2.748], [8.808, 1.099, 4.781], [1.978, 1.159, 8.25], [2.664, 9.82, 9.499], [3.296, 0.863, 10.999], [5.36, 10.123, 11.389], [7.319, 10.269, 6.858], [1.131, 4.35, 1.14], [1.467, 3.221, 5.7]], "Si": [[4.483, 3.757, 5.632], [10.98, 10.003, 4.649], [3.611, 5.287, 7.246], [6.074, 9.661, 1.568], [2.253, 3.222, 2.233], [0.155, 7.84, 0.842], [5.422, 1.714, 8.026], [7.705, 4.987, 3.032], [1.746, 5.02, 11.076], [4.3, 4.498, 9.276], [1.588, 9.006, 4.281], [2.706, 10.353, 5.87], [8.312, 1.513, 8.861], [2.266, 9.108, 7.762], [9.077, 8.649, 4.164], [11.232, 3.158, 0.75], [4.053, 7.645, 7.166], [7.662, 5.296, 8.12], [10.52, 2.281, 7.969], [8.506, 6.879, 6.65], [9.222, 8.0, 8.685], [7.247, 1.94, 3.896], [9.502, 8.871, 0.352], [11.332, 5.163, 9.766], [2.522, 4.179, 4.423], [1.061, 5.987, 2.108], [1.173, 9.725, 1.534], [6.622, 3.952, 4.799], [7.346, 8.742, 5.725], [4.592, 0.506, 5.447], [8.089, 7.281, 10.756], [11.536, 3.221, 4.586], [11.405, 7.574, 9.359], [1.006, 6.533, 5.598], [1.689, 0.905, 0.318], [6.437, 5.493, 11.578], [0.233, 0.355, 8.31], [1.164, 9.344, 10.578], [6.877, 2.613, 10.405], [4.994, 8.76, 5.18], [11.272, 0.282, 10.622], [3.219, 0.046, 9.302], [4.216, 8.945, 10.217], [5.482, 5.101, 2.035], [1.236, 4.582, 7.0], [8.893, 5.143, 10.167], [6.054, 0.138, 2.749], [2.447, 1.749, 6.401], [3.551, 6.671, 2.004], [1.384, 2.691, 9.423], [4.156, 8.814, 2.864], [8.694, 10.187, 8.117], [8.674, 3.423, 1.161], [3.588, 6.782, 11.199], [9.7, 2.487, 5.774], [7.454, 0.323, 5.927], [10.825, 10.302, 7.003], [0.244, 8.151, 7.197], [9.823, 0.099, 3.458], [7.797, 1.011, 1.148], [6.174, 6.939, 9.229], [4.722, 0.277, 0.404], [11.443, 1.74, 2.681], [4.481, 2.854, 1.612], [9.188, 6.347, 4.329], [8.494, 9.751, 2.253], [5.579, 10.155, 7.651], [7.719, 3.393, 6.697], [11.335, 5.523, 3.989], [6.371, 11.309, 10.21], [9.153, 11.138, 11.145], [3.984, 2.598, 10.889], [2.816, 0.287, 3.098]]}}, "run_times": ["melt and quenches on learned NEPs in LAMMPS, and an anneal on PET-MAD-S 1.6, 6 runs (100 atoms): 2,576 to 4,542 s each on 4 vCPUs (AMD EPYC, Intel Xeon).", "r²SCAN+rVV10 relaxation in VASP, 6 runs (100 atoms): 361 to 1,275 s each on 16 vCPUs (AMD EPYC, Intel Xeon).", "r²SCAN response to a field in VASP, 4 runs (100 atoms): 928 to 3,853 s each on 16 vCPUs (AMD EPYC, Intel Xeon).", "r²SCAN+rVV10 force constants in VASP, 4 runs (100 atoms): 454 to 667 s each on 16 vCPUs (AMD EPYC, Intel Xeon).", "r²SCAN+rVV10 elastic constants in VASP, 6 runs (100 atoms): 649 to 1,402 s each on 16 vCPUs (AMD EPYC, Intel Xeon).", "HSE06 levels in VASP, 4 runs (100 atoms): 87 to 133 s each on 16 vCPUs (AMD EPYC, Intel Xeon).", "r²SCAN optical spectrum in VASP, 4 runs (100 atoms): 278 to 524 s each on 16 vCPUs (AMD EPYC, Intel Xeon)."]}